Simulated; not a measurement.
{"formula": "TiSnO4", "space_group": "Cm", "property": "electronic permittivity and Born charges", "method": {"name": "HSE06 perturbation theory, with the ions held, on the structure from r²SCAN", "program": "dft", "known_error": "In our tests of HSE06 on 19 crystals without moments, the electronic permittivity was typically 2% from the measured one, and at worst 35% too low."}, "notes": ["The indices and the reflectance, at normal incidence, hold well below the gap and above the vibrations, and the polarisability is by Clausius and Mossotti's relation. A single permittivity is a mean over directions, and the single index and the reflectance follow from the mean electronic permittivity. The principal indices are listed lowest first, and the birefringence is their spread.", "Tensors have x along a and y in the plane of a and b, and a Born tensor is that of the atom at its site's listed position, with a row for each direction of the field. An element's sites are numbered in the structure's order.", "The structure's stability wasn't tested in HSE06.", "The values leave out spin–orbit coupling.", "The remaining notes are on the crystal's structure and ground state.", "The gap in r²SCAN is typically 20 to 30% too narrow, by our tests."], "values": {"electronic_permittivity": 4.69, "refractive_index": 2.17, "principal_refractive_indices": [2.081, 2.144, 2.269], "birefringence": 0.188, "reflectance_below_the_gap": 0.136, "electronic_polarisability_Å3_per_formula_unit": 8.94, "electronic_permittivity_tensor": [[4.72, 0, 0.41], [0, 4.6, 0], [0.41, 0, 4.76]], "born_charges_e": [{"site": "Ti1", "mean": 5.66, "tensor": [[5.76, 0, 0.21], [0, 5.34, 0], [0.11, 0, 5.89]]}, {"site": "Ti2", "mean": 5.55, "tensor": [[5.24, 0, 1.05], [0, 5.91, 0], [1.14, 0, 5.5]]}, {"site": "Ti3", "mean": 5.79, "tensor": [[5.47, 0, 0.99], [0, 6.36, 0], [1.36, 0, 5.54]]}, {"site": "Sn1", "mean": 4.73, "tensor": [[4.88, 0, 0.09], [0, 3.95, 0], [-0.25, 0, 5.36]]}, {"site": "Sn2", "mean": 4.6, "tensor": [[4.5, 0, 0.97], [0, 4.89, 0], [0.42, 0, 4.4]]}, {"site": "Sn3", "mean": 4.53, "tensor": [[5.0, 0, -0.37], [0, 4.18, 0], [0.12, 0, 4.4]]}, {"site": "O1", "mean": -2.69, "tensor": [[-3.31, 0, -0.22], [0, -1.15, 0], [-0.29, 0, -3.61]]}, {"site": "O2", "mean": -2.61, "tensor": [[-3.12, 0, -0.02], [0, -1.31, 0], [0.06, 0, -3.41]]}, {"site": "O3", "mean": -2.46, "tensor": [[-2.41, 0, 0.14], [0, -1.41, 0], [0.18, 0, -3.57]]}, {"site": "O4", "mean": -2.42, "tensor": [[-3.67, 0, 0.17], [0, -1.41, 0], [-0.01, 0, -2.17]]}, {"site": "O5", "mean": -2.58, "tensor": [[-3.63, 0, -0.09], [0, -1.42, 0], [-0.15, 0, -2.69]]}, {"site": "O6", "mean": -2.66, "tensor": [[-3.19, 0, 0.94], [0, -1.26, 0], [1.15, 0, -3.54]]}, {"site": "O7", "mean": -2.54, "tensor": [[-1.77, 0.16, -0.41], [0.01, -3.95, 0.19], [-0.46, 0.22, -1.88]]}, {"site": "O8", "mean": -2.44, "tensor": [[-2.2, -0.56, -0.86], [-0.5, -3.09, -0.36], [-0.68, -0.24, -2.04]]}, {"site": "O9", "mean": -2.74, "tensor": [[-1.79, -0.33, -0.66], [-0.42, -4.3, -0.61], [-0.79, -0.62, -2.14]]}]}, "structure": {"cell": {"a": 9.078, "b": 6.603, "c": 7.346, "beta": 112.33}, "sites": [["Ti", "2a", 0, 0, 0], ["Ti", "2a", 0.02, 0, 0.5073], ["Ti", "2a", 0.3414, 0, 0.8175], ["Sn", "2a", 0.343, 0, 0.317], ["Sn", "2a", 0.6761, 0, 0.1499], ["Sn", "2a", 0.6811, 0, 0.6532], ["O", "2a", 0.1153, 0, 0.7772], ["O", "2a", 0.2446, 0, 0.5303], ["O", "2a", 0.4383, 0, 0.1052], ["O", "2a", 0.5667, 0, 0.8463], ["O", "2a", 0.7909, 0, 0.4534], ["O", "2a", 0.9136, 0, 0.1893], ["O", "4b", 0.0144, 0.297, 0.4802], ["O", "4b", 0.1692, 0.1922, 0.1442], ["O", "4b", 0.351, 0.3019, 0.829]], "relaxed_in": "r²SCAN", "starting_structure": "a calculated one from the Materials Project"}, "ground_state": {"method": "r²SCAN", "program": "dft", "energy_above_hull_meV_per_atom": 34, "magnetic_order": "none"}, "notes_on_the_results": {"notes": ["The remaining notes are on the crystal's structure and ground state.", "Another structure of this formula, one from the Materials Project in space group Cmmm, lies 9 meV per atom below the crystal."]}, "run_times": {"this_property": ["HSE06 single point (18 atoms, 30 k-points): 24 s on 16 vCPUs (AMD EPYC).", "HSE06 DFPT permittivity and Born charges with their ground state (18 atoms, 30 k-points): 7.6 min on 16 vCPUs (AMD EPYC).", "Together these used 2.1 vCPU-hours."]}}